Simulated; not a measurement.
{"formula": "SrCa6Mg", "space_group": "Amm2", "property": "relaxed structure and formation energy", "method": {"name": "r²SCAN", "program": "dft", "known_error": "On alloys and other crystals with few anions or none in our tests, it missed measured formation enthalpies by 0.05 eV per atom and volumes by 1.5% on average. Its competing phases and elements may have used any of our builds. Put on one zero, their energies agreed within 0.13 meV per atom in nine of ten, but about one magnetic run in fifty ended in another state."}, "notes": ["A learned potential took the relaxation's first steps, and DFT finished it. No distortion of lower symmetry was looked for, except any that an order of spins or orbitals brings, so the crystal may be unstable against one.", "The hull is built from a list of measured and predicted phases of these elements, in the same method. Most of those were relaxed by a learned potential and then loosely by DFT, which in a few left the potential's cell as it was.", "The states at the Fermi level are averaged over about 0.1 eV.", "A label such as Ca1 counts that element's sites, in the structure's order.", "The formation energy is relative to fcc Sr (ferromagnetic in r²SCAN, unlike the real metal; the moments lower that metal by about 8 meV per Sr atom), fcc Ca and hcp Mg.", "Our list of phases has no other structure of this formula, so none was compared."], "caution": "Some of these results are doubtful; see the notes after them.", "values": {"formation_energy_eV_per_atom": 0.02, "energy_above_hull_meV_per_atom": 47, "cohesive_energy_eV_per_atom": 1.98, "band_gap_eV": 0.0, "states_at_fermi_level_per_eV_per_atom": 0.56, "unenhanced_sommerfeld_coefficient_mJ_per_K2_per_mol_of_atoms": 1.33, "density_g_per_cm3": 1.75, "volume_Å3_per_atom": 41.79, "magnetic_order": "ferromagnetic", "kind_of_order_is_decided_in_this_method": false, "net_moment_μB_per_formula_unit": 0.42, "dimensions_of_bonding": 3, "is_polar": true, "nearest_neighbours_Å": {"Ca–Mg": 3.8, "Ca–Ca": 3.82, "Sr–Ca": 3.83}, "neighbours": {"Sr": "10 Ca at 3.83 to 3.99 Å and 2 Mg at 3.87 Å [anticuboctahedron]", "Ca1": "10 Ca at 3.87 to 3.93 Å and 2 Sr at 3.90 Å [anticuboctahedron]", "Ca2": "10 Ca at 3.87 to 3.92 Å and 2 Mg at 3.90 Å [anticuboctahedron]", "Ca3": "2 Sr at 3.83 and 3.99 Å, 8 Ca at 3.85 to 3.95 Å and 2 Mg at 3.86 Å [anticuboctahedron]", "Ca4": "2 Mg at 3.80 and 4.02 Å, 8 Ca at 3.82 to 3.98 Å and 2 Sr at 3.94 Å [anticuboctahedron]", "Mg": "10 Ca at 3.80 to 4.02 Å and 2 Sr at 3.87 Å [anticuboctahedron]"}, "lowest_mixture_of_other_formulas": [{"formula": "Ca", "share_of_atoms": 0.625}, {"formula": "CaMg2", "space_group": "P6_3/mmc", "share_of_atoms": 0.188, "formation_energy_eV_per_atom": -0.131, "structure_is_from": "the Materials Project"}, {"formula": "Sr2Ca", "space_group": "P-3m1", "share_of_atoms": 0.188, "formation_energy_eV_per_atom": -0.01, "structure_is_from": "our own calculations"}], "energy_above_that_mixture_meV_per_atom": 47}, "structure": {"cell": {"a": 6.324, "b": 7.799, "c": 13.556}, "sites": [["Sr", "2a", 0, 0, 0], ["Ca", "2a", 0, 0, 0.493], ["Ca", "2b", 0.5, 0, 0.6571], ["Ca", "4d", 0, 0.2468, 0.2439], ["Ca", "4e", 0.5, 0.2449, 0.4067], ["Mg", "2b", 0.5, 0, 0.1641]], "relaxed_in": "r²SCAN", "before_relaxation": {"source": "a calculated one from the Alexandria database", "space_group": "Amm2", "cell": {"a": 6.286, "b": 7.691, "c": 13.494}, "sites": [["Sr", "2a", 0, 0, 0], ["Ca", "2a", 0, 0, 0.4921], ["Ca", "2b", 0.5, 0, 0.6549], ["Ca", "4d", 0, 0.2478, 0.2435], ["Ca", "4e", 0.5, 0.2463, 0.403], ["Mg", "2b", 0.5, 0, 0.1631]]}}, "notes_on_the_results": {"notes": ["A rougher run with slight opposed spins ended close enough in energy to parallel spins that those may not be the lowest, so the kind of order isn't decided.", "DFT often gives a metal weak moments that the real one lacks, so this one's may not be real."]}, "run_times": {"relaxation_and_ground_state": ["The learned potential PET-MAD, first guess at the structure, which DFT may not use (8 atoms): 14 s on 4 vCPUs (AMD EPYC).", "r²SCAN single point, 4 runs (8 atoms): from 11 s (96 k-points, light settings) to 69 s (128 k-points, spin-polarised, light settings) on 4 vCPUs (AMD EPYC), summing to 3.0 min.", "r²SCAN single point, 7 runs (spin-polarised, light settings): from 16 s (16 atoms, 48 k-points) to 49 s (16 atoms, 96 k-points) on 16 vCPUs (AMD EPYC), summing to 3.6 min.", "r²SCAN relaxation, 4 runs (8 atoms): from 13 s (120 k-points, 5 steps) to 84 s (256 k-points, spin-polarised, 4 steps) on 16 vCPUs (AMD EPYC), summing to 2.8 min.", "r²SCAN single point with band energies (8 atoms, 256 k-points, bands at 136 k-points, spin-polarised): 61 s on 16 vCPUs (AMD EPYC).", "Together these used 2.2 vCPU-hours."]}}